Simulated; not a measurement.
{"formula": "NaLi3BaB6O12", "space_group": "R-3", "property": "relaxed structure and formation energy", "method": {"name": "r²SCAN", "program": "dft", "known_error": "On oxides and halides in our tests, it missed measured formation enthalpies by 0.07 eV per atom and volumes by 1% on average. Its competing phases and elements may have used any of our builds. Put on one zero, their energies agreed within 0.13 meV per atom in nine of ten, but about one magnetic run in fifty ended in another state."}, "notes": ["A learned potential took the relaxation's first steps, and DFT finished it. No distortion of lower symmetry was looked for, except any that an order of spins or orbitals brings, so the crystal may be unstable against one.", "The hull is built from a list of measured and predicted phases of these elements, in the same method. Most of those were relaxed by a learned potential and then loosely by DFT, which in a few left the potential's cell as it was.", "A label such as B1 counts that element's sites, in the structure's order.", "Our list of phases has no other structure of this formula, so none was compared.", "The gap in r²SCAN is typically 20 to 30% too narrow, by our tests."], "values": {"formation_energy_eV_per_atom": -2.66, "energy_above_hull_meV_per_atom": 0, "cohesive_energy_eV_per_atom": 6.1, "band_gap_eV": 5.97, "gap_is_direct": true, "least_direct_gap_eV": 5.97, "density_g_per_cm3": 3.03, "volume_Å3_per_atom": 10.42, "magnetic_order": "none", "dimensions_of_bonding": 3, "is_polar": false, "nearest_neighbours_Å": {"B–O": 1.34, "Li–O": 1.88, "Na–O": 2.29, "Ba–O": 2.76}, "neighbours": {"Na": "6 O (3 at 2.29 and 3 at 2.41 Å)", "Li": "4 O at 1.88 to 2.07 Å [LiO₄, with angles of 71 to 139°]", "Ba": "9 O (3 at 2.76, 3 at 2.91 and 3 at 3.13 Å)", "B1": "3 O (1 at 1.34 and 2 at 1.39 Å)", "B2": "4 O at 1.45 to 1.50 Å", "O1": "1 B at 1.34 Å, 2 Li at 1.88 and 1.89 Å and 1 Ba at 2.76 Å", "O2": "2 B at 1.45 and 1.47 Å (121° apart), 1 Li at 1.98 Å and 1 Ba at 2.91 Å", "O3": "2 B at 1.39 and 1.50 Å (122° apart), 1 Li at 2.07 Å and 1 Na at 2.29 Å", "O4": "2 B at 1.39 and 1.48 Å (125° apart), 1 Na at 2.41 Å and 1 Ba at 3.13 Å"}, "shortest_distances_of_other_pairs_Å": {"Li–Li": 3.12, "Na–Li": 3.22, "Ba–B": 3.37, "Li–Ba": 3.39, "Na–Ba": 3.41}, "lowest_mixture_of_other_formulas": [{"formula": "LiBO2", "space_group": "I-42d", "share_of_atoms": 0.435, "formation_energy_eV_per_atom": -2.562, "structure_is_from": "the Materials Project"}, {"formula": "LiBa2B5O10", "space_group": "P2_1/m", "share_of_atoms": 0.391, "formation_energy_eV_per_atom": -2.848, "structure_is_from": "the Materials Project"}, {"formula": "NaBO2", "space_group": "R-3c", "share_of_atoms": 0.174, "formation_energy_eV_per_atom": -2.435, "structure_is_from": "the Materials Project"}], "energy_above_that_mixture_meV_per_atom": -8}, "structure": {"cell": {"a": 9.433, "c": 18.661}, "sites": [["Na", "6c", 0, 0, 0.1684], ["Li", "18f", 0.0456, 0.2737, 0.0534], ["Ba", "6c", 0, 0, 0.3512], ["B", "18f", 0.0135, 0.6082, 0.4178], ["B", "18f", 0.0229, 0.4949, 0.1617], ["O", "18f", 0.0154, 0.5135, 0.3647], ["O", "18f", 0.0198, 0.7958, 0.5371], ["O", "18f", 0.0368, 0.7976, 0.1193], ["O", "18f", 0.0785, 0.4913, 0.8952]], "relaxed_in": "r²SCAN", "before_relaxation": {"source": "a calculated one from the Materials Project", "space_group": "R-3", "cell": {"a": 9.561, "c": 18.991}, "sites": [["Na", "6c", 0, 0, 0.1686], ["Li", "18f", 0.0448, 0.2738, 0.0537], ["Ba", "6c", 0, 0, 0.3524], ["B", "18f", 0.0143, 0.6112, 0.4184], ["B", "18f", 0.0243, 0.4951, 0.1617], ["O", "18f", 0.0163, 0.5175, 0.3657], ["O", "18f", 0.0202, 0.7969, 0.5369], ["O", "18f", 0.0381, 0.7966, 0.1196], ["O", "18f", 0.0759, 0.4911, 0.8948]]}}, "notes_on_the_results": {"notes": ["Its formula gives only the ratio of its atoms. Judged by their distances, some form B12O24 groups.", "Through its 6 O, Na shares a face with 1 Ba, edges with 3 B, and corners with 3 Li and 6 B. Through its 4 O, Li shares edges with 1 Ba and 1 B, and corners with 1 Na, 2 Li (Li–O–Li 112°), 1 Ba and 4 B. Through its 9 O, Ba shares a face with 1 Na, edges with 3 Li and 3 B, and corners with 3 Li and 9 B. Through its 3 O, B1 shares an edge with 1 Ba, and corners with 2 Na, 3 Li and 2 B (B–O–B 122 to 125°). Through its 4 O, B2 shares edges with 1 Na and 1 Li, and corners with 1 Li, 3 Ba and 4 B (B–O–B 121 to 125°).", "The formation energy is relative to bcc Na, bcc Li, bcc Ba, α-rhombohedral B and O₂ molecules.", "The relaxed crystal is itself among the listed phases, one from the Materials Project, and the Materials Project or the COD lists a sample in its space group.", "No moments survive from a start with parallel spins.", "The band gap is direct, at Γ."]}, "run_times": {"relaxation_and_ground_state": ["The learned potential PET-MAD, first guess at the structure, which DFT may not use (46 atoms): 16 s on 4 vCPUs (AMD EPYC).", "r²SCAN single point, 2 runs (46 atoms): 9 s (3×3×3 k-mesh, spin-polarised) and 9 s (80 k-points) on 16 vCPUs (AMD EPYC).", "r²SCAN relaxation (46 atoms, 3×3×3 k-mesh, 6 steps): 13 s on 16 vCPUs (AMD EPYC).", "r²SCAN single point with band energies, 2 runs (46 atoms, 3×3×3 k-mesh): 7 s (bands at 3 k-points) and 15 s (bands at 43 k-points) on 16 vCPUs (AMD EPYC).", "Together these used 15 vCPU-minutes."]}}